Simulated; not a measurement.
{"subject": "ZnO with Sr on 1.39% of the Zn sites (5.9×10²⁰ cm⁻³)", "series": ["Dopants on 1.39% of the Zn sites of ZnO (5.9×10²⁰ cm⁻³)", "Sr on Zn in ZnO"], "host": {"name": "ZnO", "space_group": "P6_3mc", "conventional_vectors_ang": {"a": [3.235, 0.0, 0.0], "b": [-1.618, 2.802, 0.0], "c": [0.0, 0.0, 5.212]}, "about": "Its lattice was relaxed beforehand in our DFT code, with r²SCAN.", "conduction_edge_at": "Γ", "valence_edge_at": "Γ"}, "cell": {"about": "One neutral dopant in a periodic cell with the undoped lattice, so the dopants form an ordered array, all of them substitutional, with no pairs, clusters or compensating defects. It doesn't show whether so much can be dissolved, or how much of it would be active in a real sample. In particular, one neutral dopant can't form a negative DX centre by taking another's electron.", "formula": "Zn71O72Sr", "nearest_dopants_apart_ang": 11.2, "vectors_ang": [[-9.706, -5.604, 0.0], [-9.706, 5.604, 0.0], [0.0, 0.0, -15.635]]}, "structure": {"method": "r²SCAN in VASP 6.6.1 (our patched build), on a k-mesh of 3×3×3, through Γ, with our own optimiser. PBEsol first relaxed 6 starts with no symmetry in a cell of 72 atoms: the dopant on its site, with its neighbours moved out or in, with a bond broken in either of two ways, and shaken. r²SCAN then relaxed the lowest few there, each with the symmetry that it nearly had, and the best once more with no symmetry and a bond stretched. The lowest, and up to three others that might be lower at this concentration, were then relaxed in this cell. A form with less symmetry is taken only if it's lower by about 0.03 eV. In r²SCAN, a dopant whose valence differs from the replaced atom's began with a moment, and unless one is given lost it, or was lower without it. A hybrid's own relaxation, which wasn't run, might trap a carrier that this leaves free.", "site": "Zn site, beside 4 O", "point_group": "3m", "keeps_the_site's_symmetry": true, "dopant's_move_ang": 0.04, "bonds_ang": ["O 2.315", "O 2.315", "O 2.315", "O 2.350"], "the_replaced_atom's_bonds_ang": ["O 1.971", "O 1.971", "O 1.971", "O 1.978"], "atoms_near_the_dopant_ang": ["Sr 0.000 0.000 0.000", "O -1.908 -1.101 -0.712", "O 0.000 2.203 -0.712", "O 1.907 -1.101 -0.712", "O 0.000 0.000 2.350", "O 0.000 0.000 -3.100", "Zn -1.688 -0.974 -2.645", "Zn 0.000 1.949 -2.645", "Zn 1.688 -0.974 -2.645", "Zn -3.331 -0.025 0.031", "Zn 1.687 -2.872 0.031", "Zn -1.687 -2.872 0.031", "Zn 1.643 2.897 0.031", "Zn -1.643 2.897 0.031", "Zn 3.330 -0.025 0.031", "Zn 0.000 1.911 2.737", "Zn 1.655 -0.956 2.737", "Zn -1.655 -0.956 2.737", "O 0.000 -3.697 -0.582", "O 3.202 1.848 -0.582", "O -3.202 1.848 -0.582", "O -3.232 -0.008 2.015", "O 1.623 -2.795 2.015", "O -1.623 -2.795 2.015", "O 1.609 2.803 2.015", "O -1.609 2.803 2.015", "O 3.232 -0.008 2.015"]}, "lattice_strain": {"method": "r²SCAN in VASP 6.6.1 (our patched build): the doped cell's stress, less the undoped cell's and corrected for the plane waves' cutoff and the forces left on its atoms, over the host's stiffness. This is the strain that would free the cell, to first order, averaged over the dopant's orientations. It includes the free carriers' own effect. The bands below are at the undoped lattice, and the gap's further change is the undoped host's under this strain, in r²SCAN.", "known_error": "Against measured lattices, for 17 dopants in Si, Ge, diamond, GaAs, GaSb and two oxides, the median error in the strain over the dopants' density was 0.25 Å³, or 9%, with every sign right, which passed our check. In those oxides, Nb's in SrTiO₃ was 1% too large, and Sn's in In₂O₃ 37% too small. It has no layered host.", "mean_linear_strain_percent": 0.257, "by_axis_percent": {"across c": 0.293, "along c": 0.184}, "linear_strain_over_the_dopants'_density_ang3": 4.37, "gap's_further_change_eV": -0.01}, "bands": {"method": "Each method is a self-consistent run in VASP 6.6.1 (our patched build) on the structure above, with a Gaussian smearing of 0.08 eV and no spin–orbit coupling. Our own script unfolds its orbitals by projecting them on the host's Bloch states. A doped cell's band edge is where most of the weight of the host's edge state has gone, so the dopant's own states may lie in the gap beyond it. Where the dopant splits degenerate states, an edge or valley is the mean of those that fold onto one k-point of the cell. Changes are from the same cell with no dopant, and an edge's own shift is against the mean potential at the cores of the host's atoms beyond the dopant's neighbours. A share on an atom is that of the weight within all the atoms' spheres. Carriers count as free where over half of their orbital (or 35%, if that gives a whole number of them) lies on the host's few states nearest the edge, or nearly all on its nearest dozen, and the edge itself holds some. Two filled orbitals that share one such state evenly count as one. The plane waves reach 430 eV, with the PAW files O_GW, Sr_sv and Zn_GW. The array folds host states near the conduction edge onto each other, and the dopant's self-consistent potential mixes them. The scattering potential is the root-mean-square matrix element between those that first become nearly level, about 0.54 eV from the edge and 0.40 Å⁻¹ apart, times the cell's volume. Where a second band is nearly level at the same wavevector, the mean includes the element with it too, which may be zero by symmetry. In the Born approximation the rate of scattering between them goes as its square. It isn't a mobility, and says nothing of scattering between other states. It's left out where the dopant mixes them strongly with further levels.", "known_error": "For 11 isovalent dopants in tetrahedral hosts and In₂O₃, HSE06's change of gap, with the lattice free, always had the measured sign, and a median error of 0.02 eV, or 18% (15 to 34% in the meta-GGAs). It missed our check on the differences between one host's dopants. In our tests on F in ZnO and Al in Si, a cutoff of 620 eV with finer grids moved the meta-GGAs' change of gap, Fermi level and mass by at most 1%. For Al in 54 atoms of Si, a finer k-mesh moved HSE06's by 3%, 1% and under 1%. The array's shape matters. For 147 dopants in two shapes of cell, scaled to one concentration, r²SCAN's change of gap differed by a median of 0.012 eV (28% of it), and for one in ten by over 0.04 eV, or more than its own size.", "r²SCAN, a meta-GGA": {"k_mesh": "3×3×3, through Γ", "spin": "It was run without spin.", "outcome": "It gives no free carriers.", "undoped_gap_eV": 1.232, "gap_change_eV": 0.039, "conduction_edge": {"shift_eV": 0.047, "weight_kept_percent": 97, "on_the_dopant_percent": 0.3}, "valence_edge": {"shift_eV": 0.007, "weight_kept_percent": 96, "on_the_dopant_percent": 0.1}, "gap_between_the_cell's_filled_and_empty_bands_at_the_k_points_run_eV": 1.269, "conduction_band_at_the_level_that_one_electron_for_each_dopant_would_reach": {"slope_over_the_undoped_band's": 1.0, "with_only_the_seven_nearest_put_down_to_the_array": 1.0, "with_the_array's_own_slowing": 0.99, "weight_kept_percent": 97, "on_the_dopant_percent": 0.2, "on_the_replaced_atom_when_undoped_percent": 0.6}, "scattering_potential_for_electrons_eV_ang3": 56.0}, "TASK, a meta-GGA made for band gaps": {"k_mesh": "3×3×3, through Γ", "spin": "It was run without spin.", "outcome": "It gives no free carriers.", "undoped_gap_eV": 2.066, "gap_change_eV": 0.041, "conduction_edge": {"shift_eV": 0.05, "weight_kept_percent": 97, "on_the_dopant_percent": 0.3}, "valence_edge": {"shift_eV": 0.009, "weight_kept_percent": 96, "on_the_dopant_percent": 0.1}, "gap_between_the_cell's_filled_and_empty_bands_at_the_k_points_run_eV": 2.104, "conduction_band_at_the_level_that_one_electron_for_each_dopant_would_reach": {"slope_over_the_undoped_band's": 1.0, "with_only_the_seven_nearest_put_down_to_the_array": 1.0, "with_the_array's_own_slowing": 0.99, "weight_kept_percent": 97, "on_the_dopant_percent": 0.2, "on_the_replaced_atom_when_undoped_percent": 0.7}, "scattering_potential_for_electrons_eV_ang3": 68.0}, "LAK, a meta-GGA made for gaps and bonding": {"k_mesh": "3×3×3, through Γ", "spin": "It was run without spin.", "outcome": "It gives no free carriers.", "undoped_gap_eV": 1.463, "gap_change_eV": 0.04, "conduction_edge": {"shift_eV": 0.047, "weight_kept_percent": 97, "on_the_dopant_percent": 0.3}, "valence_edge": {"shift_eV": 0.007, "weight_kept_percent": 96, "on_the_dopant_percent": 0.1}, "gap_between_the_cell's_filled_and_empty_bands_at_the_k_points_run_eV": 1.5, "conduction_band_at_the_level_that_one_electron_for_each_dopant_would_reach": {"slope_over_the_undoped_band's": 1.0, "with_only_the_seven_nearest_put_down_to_the_array": 1.0, "with_the_array's_own_slowing": 0.99, "weight_kept_percent": 97, "on_the_dopant_percent": 0.2, "on_the_replaced_atom_when_undoped_percent": 0.7}, "scattering_potential_for_electrons_eV_ang3": 59.0}, "no_result": {"HSE06": "It wasn't run in this cell."}, "agreement": "The methods agree on the number of free carriers. At the undoped lattice the gap widens in r²SCAN, TASK and LAK."}, "run_times": ["PBEsol relaxation of a doped cell in VASP, 6 runs (72 atoms): 443 to 1,204 s each on 8 vCPUs (AMD EPYC).", "r²SCAN relaxation of a doped cell in VASP, 4 runs (72 to 144 atoms): 1,158 to 11,194 s each on 32 vCPUs (AMD EPYC).", "r²SCAN bands of the doped cell in VASP (144 atoms): 2,176 s on 32 vCPUs (Intel Xeon).", "r²SCAN bands of the undoped cell in VASP (144 atoms): 1,694 s on 32 vCPUs (AMD EPYC).", "TASK bands of the doped cell in VASP (144 atoms): 3,070 s on 32 vCPUs (Intel Xeon).", "TASK bands of the undoped cell in VASP (144 atoms): 2,910 s on 32 vCPUs (Intel Xeon).", "LAK bands of the doped cell in VASP (144 atoms): 2,555 s on 32 vCPUs (AMD EPYC).", "LAK bands of the undoped cell in VASP (144 atoms): 3,335 s on 32 vCPUs (AMD EPYC).", "r²SCAN stress of the doped cell in VASP (144 atoms): 4,395 s on 32 vCPUs (AMD EPYC).", "r²SCAN stress of the undoped cell in VASP (144 atoms): 1,878 s on 32 vCPUs (Intel Xeon)."]}